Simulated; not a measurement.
{"formula": "LiTl2TbCl6", "space_group": "P2_1/c", "property": "band gap", "method": {"name": "HSE06, without phonons or spin–orbit coupling, but for the values that name the coupling", "program": "our DFT code", "known_error": "In our tests on ten halides of Tl or Pb, HSE06 without spin–orbit coupling missed the measured gap by 0.3 eV on average, either way."}, "notes": ["HSE06's band edges were sought on its k-mesh, at points where the ground state's bands lie at or near their edges, and where its own levels pointed to a narrower gap. So a place that symmetry doesn't fix is usually taken from those bands, and is only rough.", "Real 4f levels can lie within the gap, and absorb light below it.", "In our tests on five halides of Tl or Pb, HSE06's gap with the coupling was 0.4 to 1.0 eV narrower than the measured one.", "Coordinates of k are in the reciprocal axes of the conventional cell.", "The remaining notes are on the crystal's structure and ground state.", "Tb is calculated as trivalent, with its 4f electrons held in the core, so their moment and levels are left out. Its PAW file is pslibrary's, regenerated with an added f projector that was set by agreement with VASP.", "The ground state's values with spin–orbit coupling are our DFT code's without it, plus the changes that VASP finds in r²SCAN, since our DFT code can't add it with our PAW files that hold 4f electrons in the core."], "caution": "The crystal's structure or ground state is in some doubt; see the notes after the results.", "structure": {"cell": {"a": 7.118, "b": 7.225, "c": 12.419, "beta": 124.73}, "sites": [["Li", "2a", 0, 0, 0], ["Tl", "4e", 0.2378, 0.0471, 0.7484], ["Tb", "2d", 0.5, 0, 0.5], ["Cl", "4e", 0.1709, 0.2121, 0.4684], ["Cl", "4e", 0.258, 0.704, 0.4692], ["Cl", "4e", 0.3081, 0.0059, 0.2456]], "relaxed_in": "r²SCAN+rVV10", "starting_structure": "a calculated one from the Alexandria database"}, "values": {"band_gap_eV": 5.16, "gap_type": "indirect", "valence_top_at": "near k = (0, 0.33, 0)", "conduction_bottom_at": "zone-boundary point k = (0.5, 0, 0)", "least_direct_gap_eV": 5.33, "least_direct_gap_at": "Γ", "band_gap_with_spin_orbit_eV": 4.93, "least_direct_gap_with_spin_orbit_eV": 5.04}, "ground_state": {"method": "r²SCAN+rVV10", "program": "our DFT code", "energy_above_hull_meV_per_atom": 21, "band_gap_eV": 4.51, "band_gap_with_spin_orbit_eV": 4.29, "magnetic_order_without_4f_moments": "none"}, "notes_on_the_results": {"notes": ["The gap with spin–orbit coupling is HSE06's, less the 0.23 eV that the coupling takes from the gap in VASP's r²SCAN on this structure. That is only an estimate, and may be too wide, since VASP's band edges weren't searched for. The least direct gap with it is estimated in the same way. The coupling can't be added in our DFT code, since our PAW files with 4f electrons in the core are only scalar-relativistic.", "The remaining notes are on the crystal's structure and ground state.", "The ground state's band edges weren't searched for again with spin–orbit coupling, so its gap with that may be too wide."]}, "run_times": {"this_property": ["Our DFT code, HSE06 single point with band energies (20 atoms, 12 k-points, bands at 8 k-points): 4.6 min on 16 vCPUs (Intel Xeon)."]}}